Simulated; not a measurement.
{"formula": "Li7Co5O12", "space_group": "P-1", "property": "relaxed structure and formation energy", "method": {"name": "r²SCAN+U (U = 2.3 eV on Co)", "program": "dft", "known_error": "On oxides and halides with a U in our tests, it missed measured formation enthalpies by 0.03 eV per atom and volumes by 1% on average. Its competing phases and elements may have used any of our builds. Put on one zero, their energies agreed within 0.13 meV per atom in nine of ten, but about one magnetic run in fifty ended in another state."}, "notes": ["A learned potential took the relaxation's first steps, and DFT finished it. No distortion of lower symmetry was looked for, except any that an order of spins or orbitals brings, so the crystal may be unstable against one.", "The hull is built from a list of measured and predicted phases of these elements, in the same method. Most of those were relaxed by a learned potential and then loosely by DFT, which in a few left the potential's cell as it was.", "The energies of the metals with a U, and of O₂, F₂ and Cl₂, each have a shift that is fitted to measured formation enthalpies.", "A label such as Li1 counts that element's sites, in the structure's order.", "The crystal's structure is within 0.1 Å of space group C2/m.", "The formation energy is relative to bcc Li, Co's fitted energy and O₂'s fitted energy.", "The relaxed crystal is itself among the listed phases, one from the Materials Project.", "In our tests on oxides, the gap in r²SCAN with a U missed measured ones by 0.5 eV on average, and was about as often too wide as too narrow.", "r²SCAN+U can choose the wrong magnetic order, or give one to a crystal that really has none.", "With a U, an order of the d orbitals can distort a crystal far more than it really does."], "caution": "Some of these results are doubtful; see the notes after them.", "values": {"formation_energy_eV_per_atom": -1.69, "energy_above_hull_meV_per_atom": 0, "band_gap_eV": 1.36, "gap_is_direct": false, "least_direct_gap_eV": 1.43, "density_g_per_cm3": 4.65, "volume_Å3_per_atom": 7.96, "magnetic_order": "antiferromagnetic", "kind_of_order_is_decided_in_this_method": true, "net_moment_μB_per_formula_unit": 0.0, "dimensions_of_bonding": 3, "is_polar": false, "nearest_neighbours_Å": {"Co–O": 1.83, "Li–O": 1.99}, "neighbours": {"Li1": "6 O at 2.03 Å [LiO₆ octahedron, angles 83 to 97°]", "Li2, Li3 and Li4": "6 O at 1.99 to 2.13 Å [LiO₆ octahedron, angles 82 to 97°]", "Co1 and Co3": "6 O at 1.91 to 1.93 Å [CoO₆ octahedron, angles 86 to 94°]", "Co2": "6 O (2 at 1.83, 2 at 1.89 and 2 at 1.91 Å) [CoO₆ octahedron, angles 82 to 94°]", "O1, O3 and O4": "3 Co at 1.91 to 1.93 Å and 3 Li at 2.05 to 2.10 Å", "O2, O5 and O6": "2 Co at 1.83 to 1.91 Å and 4 Li at 1.99 to 2.13 Å"}, "shortest_distances_of_other_pairs_Å": {"Li–Li": 2.75, "Li–Co": 2.77, "Co–Co": 2.78}, "lowest_mixture_of_other_formulas": [{"formula": "Li2CoO3", "space_group": "C2/m", "share_of_atoms": 0.5, "formation_energy_eV_per_atom": -1.682, "structure_is_from": "the Materials Project"}, {"formula": "LiCoO2", "space_group": "R-3m", "share_of_atoms": 0.5, "formation_energy_eV_per_atom": -1.699, "structure_is_from": "the Materials Project"}], "energy_above_that_mixture_meV_per_atom": 0}, "structure": {"cell": {"a": 4.854, "b": 4.854, "c": 9.488, "alpha": 80.06, "beta": 85.26, "gamma": 60.23}, "sites": [["Li", "1a", 0, 0, 0], ["Li", "2i", 0.0016, 0.7545, 0.7498], ["Li", "2i", 0.3289, 0.0818, 0.7498], ["Li", "2i", 0.3308, 0.586, 0.2494], ["Co", "1g", 0, 0.5, 0.5], ["Co", "2i", 0.3297, 0.3297, 0], ["Co", "2i", 0.3338, 0.8331, 0.4999], ["O", "2i", 0.0012, 0.1288, 0.6106], ["O", "2i", 0.0073, 0.3929, 0.8877], ["O", "2i", 0.3322, 0.2045, 0.3909], ["O", "2i", 0.3349, 0.4622, 0.6091], ["O", "2i", 0.3555, 0.9698, 0.1123], ["O", "2i", 0.3583, 0.6786, 0.8892]], "relaxed_in": "r²SCAN+U (U = 2.3 eV on Co)", "before_relaxation": {"source": "a calculated one from the Materials Project", "space_group": "C2/m", "cell": {"a": 4.857, "b": 8.415, "c": 9.421, "beta": 99.78}, "sites": [["Li", "2a", 0, 0, 0], ["Li", "4i", 0.2448, 0, 0.7565], ["Li", "8j", 0.2437, 0.163, 0.2438], ["Co", "2d", 0, 0.5, 0.5], ["Co", "4g", 0, 0.3335, 0], ["Co", "4h", 0, 0.1669, 0.5], ["O", "4i", 0.1305, 0, 0.3899], ["O", "4i", 0.3988, 0, 0.1135], ["O", "8j", 0.1309, 0.3332, 0.3919], ["O", "8j", 0.1416, 0.1794, 0.8875]]}}, "notes_on_the_results": {"notes": ["The crystal's relaxation began in space group C2/m with 24 atoms in the primitive cell, and didn't keep that symmetry.", "Through its 6 O, Li1 shares edges with 6 Li and 6 Co, and corners with 6 Li (Li–O–Li 170 to 171°). Through their 6 O, Li2 to Li4 each share edges with 7 Li and 5 Co, and corners with 1 Li (Li–O–Li 170 to 171°) and 5 Co. Through their 6 O, Co1 and Co3 each share edges with 6 Li and 6 Co, and corners with 6 Li. Through its 6 O, Co2 shares edges with 9 Li and 3 Co, and corners with 6 Li.", "Another structure of this formula, one from the Materials Project in space group P-1, lies 13 meV per atom above the crystal.", "Occupations of the d shells' natural orbitals, out of 1 for each spin, with U = 2.3 eV on Co: Co1, 1.00 × 2, 0.99, 0.33 × 2 in both spins; Co2, majority 1.00 × 3, 0.54, 0.51 and minority 0.99 × 2, 0.49, 0.35, 0.22; Co3, 1.00, 0.99 × 2, 0.33 × 2 in both spins.", "The electrons with a U may settle in several states, and this is the lowest that a search found in this cell. The orbitals with a U have less symmetry than the starting structure, and the atoms were free to follow.", "The band gap is indirect, from a point near k = (0.2, 0.31, −0.36) to the zone-boundary point k = (0.5, 0.5, 0.5). The least direct gap lies at a point near k = (−0.16, 0.14, 0.51). Here k is in the reciprocal axes of the conventional cell."]}, "run_times": {"relaxation_and_ground_state": ["The learned potential PET-OMat, first guess at the structure, which DFT may not use (24 atoms): 10 s on 4 vCPUs (Intel Xeon).", "r²SCAN+U single point, 6 runs (24 atoms): from 9 s (60 k-points, light settings) to 3.4 min (48 k-points, spin-polarised) on 4 vCPUs (Intel Xeon), summing to 5.9 min.", "r²SCAN+U single point, 36 runs (spin-polarised): from 8 s (24 atoms, 72 k-points, light settings) to 1.7 min (24 atoms, 48 k-points) on 16 vCPUs, summing to 18 min.", "r²SCAN+U search for the lowest filling of the orbitals, 4 runs (24 atoms, spin-polarised, light settings): from 38 s to 15 min (both of those: 18 k-points) on 4 vCPUs (Intel Xeon), summing to 25 min.", "r²SCAN+U single point, 2 runs (24 atoms, 48 k-points, spin-polarised): 3.3 to 8.9 min each on 4 vCPUs (Intel Xeon).", "r²SCAN+U single point (24 atoms, 147 k-points, spin-polarised, light settings): 64 s on 16 vCPUs (AMD EPYC).", "r²SCAN+U relaxation, 6 runs (24 atoms, spin-polarised): from 21 s (48 k-points, 7 steps) to 1.8 min (224 k-points, 2 steps) on 16 vCPUs (Intel Xeon), summing to 4.9 min.", "r²SCAN+U single point with band energies, 3 runs (24 atoms, 224 k-points, spin-polarised): from 83 s (bands at 83 k-points) to 4.0 min (bands at 209 k-points) on 16 vCPUs (Intel Xeon), summing to 6.9 min.", "Together these used 11 vCPU-hours."]}}